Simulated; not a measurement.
{"formula": "Sr2CuGaO3S", "space_group": "P4/nmm", "property": "point defect", "of": {"defect": "Mg on Ga's site"}, "method": {"name": "HSE06 supercell at one k-point, with the atoms held where r²SCAN left them after a search in PBEsol, and corrected for its size", "program": "VASP 6.6.1, with our DFT code for the band gap and the permittivities, and pydefect 0.10.1 for the correction"}, "notes": ["Charges from +1 to −1 were calculated, in a supercell of 128 atoms whose images lie 10.9 Å apart. There, at one mean-value k-point, away from Γ, VASP relaxed ten defect structures with PBEsol, and then, with r²SCAN, the best at each charge that the defect held. A relaxation stops, often at its first step in the second functional, once it is predicted to gain under 4 meV more in the first or 8 meV in the second, and that gain is counted. One that runs out of steps may have up to 50 meV left. The size correction (after Kumagai and Oba) uses a static permittivity of 13.2 to 16.0 by axis.", "Only the nearest neighbours are listed, so longer bonds may be left out.", "A shallow level's depth isn't the hybrid's own, since the model takes its mass and permittivity from the study in r²SCAN.", "The remaining notes are on the crystal's structure and ground state.", "r²SCAN puts Cu's and Ag's filled d levels too high, so such a compound's gap is typically 0.8 to 1.5 eV too narrow, and can close."], "caution": "Some of these results are doubtful; see the notes after them.", "values": {"host_band_gap_eV": 2.06, "stable_charges": [0, -1], "transition_levels": [{"charges": "0/-1", "above_valence_band_eV": 0.1, "below_conduction_band_eV": 1.96, "kind": "shallow acceptor"}]}, "structure": {"origin_choice": 2, "cell": {"a": 3.858, "c": 15.749}, "sites": [["Sr", "2c", 0.25, 0.25, 0.1843], ["Sr", "2c", 0.25, 0.25, 0.4133], ["Cu", "2a", 0.75, 0.25, 0], ["Ga", "2c", 0.25, 0.25, 0.6884], ["O", "2c", 0.25, 0.25, 0.5693], ["O", "4f", 0.75, 0.25, 0.2884], ["S", "2c", 0.25, 0.25, 0.9099]], "relaxed_in": "r²SCAN", "starting_structure": "a calculated one from the Materials Project"}, "ground_state": {"method": "r²SCAN", "program": "our DFT code", "energy_above_hull_meV_per_atom": 15, "magnetic_order": "none"}, "notes_on_the_results": {"notes": ["VASP then ran HSE06 on two of the defect's structures and on the perfect cell, with the atoms held. Those are the states that were stable in r²SCAN or might become so, and the hybrid hasn't tested any other charge. The valence-band top is the perfect cell's highest level, moved by r²SCAN's step from its k-point to the true top, and the gap of 2.1 eV is HSE06's by our DFT code.", "As the Fermi level rises through the gap, the defect's charge goes from 0 to −1. (0/−1) is shallow: no deeper state of its hole was found, and a hydrogen-like model with a calculated band mass of 1.7 free-electron masses binds it by roughly 0.1 eV. No positive state was found to be stable in the gap.", "Counting from the valence-band top, the study from r²SCAN's energies, in the same gap, has (0/−1) shallow, about 0.1 eV from the valence-band top by a hydrogen-like model.", "At a charge of −1, it has 5 O at 1.99 to 2.02 Å, where Ga had 5 O at 1.88 to 1.96 Å.", "In HSE06 some of the charge is in a band at a charge of 0, so that state is left out.", "These further numbers aren't settled. A state at a charge of 0 isn't counted, since some of the charge is in a band. If it is counted, then by HSE06's own states, at 0 and −1, (0/−1) lies 0.09 eV above the valence-band top. The energy of so spread a hole depends on the cell. At its one k-point, the perfect crystal's highest filled level lies 0.06 eV below the valence-band top, and the hole gains up to 0.07 eV by exchange with itself."], "on_the_method": {"known_error": "Only two deep acceptors' levels were checked, which were 0.06 and 0.13 eV deeper than measured."}}, "run_times": {"this_property": ["Our DFT code, r²SCAN single point (16 atoms, 36 k-points): 10 s on 4 vCPUs (AMD EPYC).", "Our DFT code, HSE06 single point (16 atoms, 98 k-points): 77 s on 16 vCPUs (AMD EPYC).", "Our DFT code, r²SCAN single point with band energies (16 atoms, 98 k-points, bands at 4 k-points): 14 s on 4 vCPUs (AMD EPYC).", "Our DFT code, r²SCAN DFPT Γ-point phonons, permittivity and Born charges with their ground state (16 atoms, 98 k-points, further k-points of its own for the field's response): 64 s on 16 vCPUs (AMD EPYC).", "pydefect, finite-size charge corrections, 11 runs: 2 to 3 s each on 4 vCPUs (AMD EPYC), summing to 28 s.", "Its runs, timed or not, include those on the perfect crystal, and the semilocal search for the defect's structures."]}}